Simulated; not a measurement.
{"series": "The ions of Hf(NMe3)X4, in the gas", "what_changes": "the ligand X", "about": "These values are gathered from the members' own records, and the series may have further members that aren't given here. A pair of members is compared in the methods that have both. The methods disagree on it if two put it in opposite orders, each by more than any stated margin, and it's otherwise too close to tell if one is within that margin. Signs are counted likewise. A percentage is null where the mean size is within the margin. Agreement between methods doesn't show that they're right.", "quantities": [{"quantity": "the vertical ionisation energy, in eV", "methods_and_checks": ["Single points in PySCF, in a triple-zeta basis with diffuse functions (quadruple zeta for CCSD(T)), on ωB97X-D3(BJ) structures, with a shared spin–orbit shift and, unless the value is vertical, zero-point energy. A member may never have been made. The check that follows covers only the members that are marked as within it. On 24 measured vertical ionisation energies of transition metals' compounds (d⁰ and d¹⁰ halides and oxides, metallocenes and two carbonyls), ωB97M-V is off by a mean of 0.22 eV (2.3%), which passes the limit of 5% that was set beforehand, as do its trends."], "members": [{"member": "HfF4(NMe3) (X = F)", "ωB97M-V": 10.83, "PBE0-D3(BJ)": 10.59, "r²SCAN-D4": 10.32, "B2GP-PLYP-D3(BJ)": 10.85}, {"member": "HfCl4(NMe3) (X = Cl)", "ωB97M-V": 10.73, "PBE0-D3(BJ)": 10.25, "r²SCAN-D4": 9.89, "B2GP-PLYP-D3(BJ)": 10.68}, {"member": "Hf(OMe)4(NMe3) (X = OMe, methoxo)", "ωB97M-V": 9.26, "PBE0-D3(BJ)": 8.61, "r²SCAN-D4": 8.17, "B2GP-PLYP-D3(BJ)": 9.07}], "agreement": {"margin": 0.05, "all methods": {"on_each_member's_sign": {"agree": 3, "disagree": 0}, "on_each_pair's_order": {"agree": 3, "disagree": 0}}, "PBE0-D3(BJ) against ωB97M-V": {"on_each_member's_sign": {"agree": 3, "disagree": 0}, "on_each_pair's_order": {"agree": 3, "disagree": 0}, "mean_difference": -0.457, "mean_absolute_difference_as_percent_of_the_mean_size": 4.4, "mean_absolute_difference_in_changes_between_members_as_percent_of_their_mean_size": 26.1}, "r²SCAN-D4 against ωB97M-V": {"on_each_member's_sign": {"agree": 3, "disagree": 0}, "on_each_pair's_order": {"agree": 3, "disagree": 0}, "mean_difference": -0.813, "mean_absolute_difference_as_percent_of_the_mean_size": 7.9, "mean_absolute_difference_in_changes_between_members_as_percent_of_their_mean_size": 36.9}, "B2GP-PLYP-D3(BJ) against ωB97M-V": {"on_each_member's_sign": {"agree": 3, "disagree": 0}, "on_each_pair's_order": {"agree": 3, "disagree": 0}, "mean_difference": -0.0733, "mean_absolute_difference_as_percent_of_the_mean_size": 0.8, "mean_absolute_difference_in_changes_between_members_as_percent_of_their_mean_size": 13.4}}}, {"quantity": "the adiabatic ionisation energy, in eV", "methods_and_checks": ["Single points in PySCF, in a triple-zeta basis with diffuse functions (quadruple zeta for CCSD(T)), on ωB97X-D3(BJ) structures, with a shared spin–orbit shift and, unless the value is vertical, zero-point energy. A member may never have been made. Each ion has the lowest form that any start reached. Other isomers weren't searched for, and may lie lower. The check that follows covers only the members that are marked as within it. On 23 measured adiabatic ionisation energies of transition metals' compounds (small oxides, carbonyls, Cp compounds and three monofluorides), ωB97M-V is off by a mean of 0.22 eV (2.9%), which passes the limit of 5% that was set beforehand, as do its trends."], "members": [{"member": "HfF4(NMe3) (X = F)", "note": "HfF4(NMe3)⁺ has 1 stretched or broken Hf–N bond (4.29 Å). Without the long bond, its pieces are HfF4 (Hirshfeld charge +0.07) and C3H9N (Hirshfeld charge +0.93). So this value isn't comparable with an intact ion's.", "ωB97M-V": 8.76, "PBE0-D3(BJ)": 8.49, "r²SCAN-D4": 8.46, "B2GP-PLYP-D3(BJ)": 8.81}, {"member": "HfCl4(NMe3) (X = Cl)", "note": "HfCl4(NMe3)⁺ has 1 stretched or broken Hf–N bond (4.16 Å). Without the long bond, its pieces are HfCl4 (Hirshfeld charge +0.11) and C3H9N (Hirshfeld charge +0.90). So this value isn't comparable with an intact ion's.", "ωB97M-V": 8.53, "PBE0-D3(BJ)": 8.28, "r²SCAN-D4": 8.18, "B2GP-PLYP-D3(BJ)": 8.59}, {"member": "Hf(OMe)4(NMe3) (X = OMe, methoxo)", "note": "Hf(OMe)4(NMe3)⁺ has 1 stretched or broken Hf–N bond (3.66 Å). Without the long bond, its pieces are C4H12HfO4 (Hirshfeld charge +0.13) and C3H9N (Hirshfeld charge +0.87). So this value isn't comparable with an intact ion's.", "ωB97M-V": 7.76, "PBE0-D3(BJ)": 7.51, "r²SCAN-D4": 7.45, "B2GP-PLYP-D3(BJ)": 7.76}], "agreement": {"margin": 0.05, "all methods": {"on_each_member's_sign": {"agree": 3, "disagree": 0}, "on_each_pair's_order": {"agree": 3, "disagree": 0}}, "PBE0-D3(BJ) against ωB97M-V": {"on_each_member's_sign": {"agree": 3, "disagree": 0}, "on_each_pair's_order": {"agree": 3, "disagree": 0}, "mean_difference": -0.257, "mean_absolute_difference_as_percent_of_the_mean_size": 3.1, "mean_absolute_difference_in_changes_between_members_as_percent_of_their_mean_size": 2.0}, "r²SCAN-D4 against ωB97M-V": {"on_each_member's_sign": {"agree": 3, "disagree": 0}, "on_each_pair's_order": {"agree": 3, "disagree": 0}, "mean_difference": -0.32, "mean_absolute_difference_as_percent_of_the_mean_size": 3.8, "mean_absolute_difference_in_changes_between_members_as_percent_of_their_mean_size": 5.0}, "B2GP-PLYP-D3(BJ) against ωB97M-V": {"on_each_member's_sign": {"agree": 3, "disagree": 0}, "on_each_pair's_order": {"agree": 3, "disagree": 0}, "mean_difference": 0.0367, "mean_absolute_difference_as_percent_of_the_mean_size": 0.4, "mean_absolute_difference_in_changes_between_members_as_percent_of_their_mean_size": 6.0}}}, {"quantity": "the adiabatic electron affinity, in eV", "methods_and_checks": ["Single points in PySCF, in a triple-zeta basis with diffuse functions (quadruple zeta for CCSD(T)), on ωB97X-D3(BJ) structures, with a shared spin–orbit shift and, unless the value is vertical, zero-point energy. A member may never have been made. Each ion has the lowest form that any start reached. Other isomers weren't searched for, and may lie lower. The check that follows covers only the members that are marked as within it. On 36 measured adiabatic electron affinities of transition metals' compounds (mostly oxides and carbonyls, with only two halides), ωB97M-V is off by a mean of 0.20 eV (9.8%), which passes the limit of 12% that was set beforehand, as do its trends."], "members": [{"member": "HfF4(NMe3) (X = F)", "note": "In ωB97M-V the anion lies above the neutral and a free electron, so it's at best metastable.", "ωB97M-V": -0.44, "PBE0-D3(BJ)": -0.4, "r²SCAN-D4": -0.37, "B2GP-PLYP-D3(BJ)": -0.42}, {"member": "HfCl4(NMe3) (X = Cl)", "ωB97M-V": 0.69, "PBE0-D3(BJ)": 0.62, "r²SCAN-D4": 0.62, "B2GP-PLYP-D3(BJ)": 0.52}, {"member": "Hf(OMe)4(NMe3) (X = OMe, methoxo)", "note": "No form of Hf(OMe)4(NMe3)⁻ was found that holds its electron and lies less than 1 eV above Hf(OMe)4(NMe3), in ωB97X-D3(BJ) and without zero-point energy."}], "agreement": {"margin": 0.05, "all methods": {"on_each_member's_sign": {"agree": 2, "disagree": 0}, "on_each_pair's_order": {"agree": 1, "disagree": 0}}, "PBE0-D3(BJ) against ωB97M-V": {"on_each_member's_sign": {"agree": 2, "disagree": 0}, "on_each_pair's_order": {"agree": 1, "disagree": 0}, "mean_difference": -0.015, "mean_absolute_difference_as_percent_of_the_mean_size": 9.7, "mean_absolute_difference_in_changes_between_members_as_percent_of_their_mean_size": 9.7}, "r²SCAN-D4 against ωB97M-V": {"on_each_member's_sign": {"agree": 2, "disagree": 0}, "on_each_pair's_order": {"agree": 1, "disagree": 0}, "mean_difference": 0.0, "mean_absolute_difference_as_percent_of_the_mean_size": 12.4, "mean_absolute_difference_in_changes_between_members_as_percent_of_their_mean_size": 12.4}, "B2GP-PLYP-D3(BJ) against ωB97M-V": {"on_each_member's_sign": {"agree": 2, "disagree": 0}, "on_each_pair's_order": {"agree": 1, "disagree": 0}, "mean_difference": -0.075, "mean_absolute_difference_as_percent_of_the_mean_size": 16.8, "mean_absolute_difference_in_changes_between_members_as_percent_of_their_mean_size": 16.8}}}, {"quantity": "the peak of the total cross section for ionisation by electrons, in Å²", "methods_and_checks": ["The binary-encounter-Bethe (BEB) model, on PySCF's Hartree–Fock orbitals with its threshold moved to DFT's ionisation energy, or on G₀W₀'s levels from ωB97X-D3(BJ). Both have core potentials beyond Ne. On 1 measured peak cross section of a transition metal's compound, BEB on Hartree–Fock's levels is off by 0.30 Å² (2.0%), but that is too few to judge."], "members": [{"member": "HfF4(NMe3) (X = F)", "BEB on Hartree–Fock's levels": 16.1, "BEB on G₀W₀'s levels": 18.7}, {"member": "HfCl4(NMe3) (X = Cl)", "BEB on Hartree–Fock's levels": 25.2, "BEB on G₀W₀'s levels": 28.9}, {"member": "Hf(OMe)4(NMe3) (X = OMe, methoxo)", "BEB on Hartree–Fock's levels": 32.1, "BEB on G₀W₀'s levels": 36.7}], "agreement": {"BEB on G₀W₀'s levels against BEB on Hartree–Fock's levels": {"on_each_member's_sign": {"agree": 3, "disagree": 0}, "on_each_pair's_order": {"agree": 3, "disagree": 0}, "mean_difference": 3.63, "mean_absolute_difference_as_percent_of_the_mean_size": 14.9, "mean_absolute_difference_in_changes_between_members_as_percent_of_their_mean_size": 12.5}}}, {"quantity": "the mean static electronic polarisability, in Å³", "methods_and_checks": ["ωB97M-V without its VV10 term, in PySCF, with all electrons in x2c-TZVPPall and diffuse functions. The polarisability is the electronic part alone, from the dipole in small static fields. The check that follows covers only the members that are marked as within it. On 16 measured polarisabilities (of hydrides, halides, three metallocenes and OsO4), ωB97M-V is off by a mean of 0.31 Å³ (3.6%), which passes the limit of 6% that was set beforehand, as do its trends."], "members": [{"member": "HfF4(NMe3) (X = F)", "ωB97M-V": 12.1}, {"member": "HfCl4(NMe3) (X = Cl)", "ωB97M-V": 20.8}, {"member": "Hf(OMe)4(NMe3) (X = OMe, methoxo)", "ωB97M-V": 23.3}]}]}